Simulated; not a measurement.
{"molecule": "BaMe", "what": "The cross section and rate for the ionisation of methylbarium by electrons, with its polarisability, in the gas", "formula": "CH3Ba", "ligands": {"Me": "methyl"}, "about": "Each species is calculated as one molecule in vacuum, in its lowest form found. Molecules are chosen to fill series, and some have never been made.", "series": ["The ions of MMe, in the gas", "The ions of BaX, in the gas"], "method": {"structure": "The lowest form found of the neutral, a doublet, from starts that the learned potential OrbMol-v2 proposed. It was relaxed in ωB97X-D3(BJ), in PySCF.", "cross_section": "The binary-encounter-Bethe (BEB) model of Kim and Rudd (Phys. Rev. A 50, 3954), a formula with no fitted constant, on the binding and kinetic energies of Hartree–Fock orbitals from PySCF 2.15.1. Those are in def2-TZVP. The level with the largest share (90%) of the orbital that ωB97X-D3(BJ)'s ion lacks is moved to ωB97M-V's vertical ionisation energy, as is any that lies above that, and the others keep Hartree–Fock's energies, which are often too deep. The rates depend strongly on those levels, so they're rougher than the peak. It's the total over all the ions that a collision gives, but leaves out excitation followed by autoionisation. Orbitals of like energies are listed together. Atoms beyond Ne have that basis uncontracted, and SBKJC core potentials, after Huo and Kim (Chem. Phys. Lett. 319, 576). Ionisation from those cores is left out. Ba's 5p shell would add 12% to BaF2's peak.", "on_G₀W₀'s_levels": "The same sum, on ωB97X-D3(BJ)'s orbitals in that basis, with their binding energies from PySCF's G₀W₀ (density-fitted, by analytic continuation), and with no level moved. Each estimates a band of the photoelectron spectrum, without spin–orbit coupling, though beyond about 20 eV a real band often breaks up into satellites. Levels that DFT puts deeper than 40 eV only keep DFT's energies, and are marked so. A level's make-up is Löwdin's, in the free atoms' orbitals. Each spin has levels of its own, which only roughly stand for the ion's multiplets.", "dipole_and_polarisability": "ωB97M-V without its VV10 term, in PySCF, with all electrons in x2c-TZVPPall and diffuse functions. The polarisability is the electronic part alone, from the dipole in small static fields."}, "checks_against_measurements": ["On 13 measured peak cross sections of main-group molecules (etchants, CO2 and halides of Si, Ga, Ge and Sn), BEB on Hartree–Fock's levels is off by a mean of 1.54 Å² (20.6%), and it misses the limits that were set beforehand (20% in values, 50% in their differences, and 85% of those with the right sign). Its mean signed error is -9.8%, and its largest is 3.71 Å². Its differences between related molecules are 38% off, and 10 of the 11 that are clearly not zero have the right sign. On those 13, BEB on G₀W₀'s levels is off by 22.7%, and misses the limits too. On 7 more (alcohols, oxides of nitrogen and C2H2), which are too few to judge, the two are off by 12.5% and 20.6%, or 16.1% and 19.5% with a rough value for SiMe4.", "The rates, and the cross sections away from the peak, aren't checked.", "On 240 measured photoelectron bands up to 20 eV, of 50 small closed-shell molecules with no metal (matched in order), G₀W₀ is off by a mean of 0.24 eV (1.6%) and at most 1.0 eV, which passes the limit of 3% that was set beforehand. On 58 measured first bands of closed shells, many with heavy atoms, G₀W₀ is off by a mean of 0.15 eV (1.3%) and at most 0.5 eV, which passes the limit of 3% that was set beforehand. Radicals' aren't checked.", "On 16 measured polarisabilities (of hydrides, halides, three metallocenes and OsO4), ωB97M-V is off by a mean of 0.31 Å³ (3.6%), which passes the limit of 6% that was set beforehand, as do its trends. It had no case like this one, so this counts as unchecked."], "vertical_ionisation_energy_eV": {"ωB97M-V": 4.57, "PBE0-D3(BJ)": 4.69, "r²SCAN-D4": 4.62, "B2GP-PLYP-D3(BJ)": 4.68, "CCSD(T)": 4.69}, "Hartree–Fock_orbitals_[binding_eV,kinetic_eV,electrons]": [[4.6, 2.7, 1, "moved to the ionisation energy"], [7.9, 25.4, 2], [12.6, 23.9, 4], [22.6, 31.5, 2], [302.5, 436.0, 2]], "BEB_cross_section_Å²": {"8 eV": 3.9, "10 eV": 5.6, "12 eV": 6.75, "15 eV": 8.23, "20 eV": 9.77, "30 eV": 10.9, "50 eV": 10.7, "70 eV": 9.84, "100 eV": 8.59, "200 eV": 5.93, "500 eV": 3.15, "1000 eV": 1.84}, "its_peak": {"eV": 36, "Å²": 11.0}, "BEB_rate_coefficient_for_Maxwellian_electrons_m³_per_s": {"kT = 2 eV": {"value": 9e-15, "with_the_methods'_highest_and_lowest_ionisation_energies": [8.1e-15, 9e-15]}, "kT = 3 eV": {"value": 2.5e-14, "with_the_methods'_highest_and_lowest_ionisation_energies": [2.3e-14, 2.5e-14]}, "kT = 5 eV": {"value": 6.6e-14, "with_the_methods'_highest_and_lowest_ionisation_energies": [6.2e-14, 6.6e-14]}, "kT = 10 eV": {"value": 1.6e-13, "with_the_methods'_highest_and_lowest_ionisation_energies": [1.5e-13, 1.6e-13]}}, "on_G₀W₀'s_levels": {"G₀W₀_levels_[binding_eV,kinetic_eV,electrons,make-up]": [[4.8, 3.0, 1, "85% Ba 6s"], [7.4, 25.8, 2, "80% C 2p"], [11.9, 24.4, 4, "57% C 2p, 41% H 1s"], [19.7, 32.3, 2, "51% C 2s, 45% H 1s"], [276.7, 435.6, 2, "100% C 1s", "DFT's"]], "BEB_cross_section_Å²": {"8 eV": 3.33, "10 eV": 5.07, "12 eV": 6.29, "15 eV": 8.01, "20 eV": 9.71, "30 eV": 11.1, "50 eV": 11.0, "70 eV": 10.2, "100 eV": 8.94, "200 eV": 6.19, "500 eV": 3.3, "1000 eV": 1.92}, "its_peak": {"eV": 38, "Å²": 11.3}, "BEB_rate_coefficient_for_Maxwellian_electrons_m³_per_s": {"kT = 2 eV": 7.4e-15, "kT = 3 eV": 2.2e-14, "kT = 5 eV": 6.2e-14, "kT = 10 eV": 1.6e-13}, "agreement": "Its first level, at 4.82 eV, is 6% above ωB97M-V's vertical ionisation energy. Its peak is 3% above that on Hartree–Fock's levels, and its rate at kT = 3 eV is 12% below theirs."}, "in_ωB97M-V": {"dipole_moment_D": 2.89, "mean_polarisability_Å³": 41.0}, "atoms_in_ωB97X-D3(BJ)_Å": "Ba 0.000 0.000 0.000; C -0.747 1.516 -1.976; H -1.732 1.991 -1.822; H -0.834 0.980 -2.937; H -0.055 2.353 -2.178", "run_times": ["ωB97X-D3(BJ) relaxations of a neutral species, with its vibrations, and its single points in four functionals and with spin–orbit coupling, and its ions at that structure, its Hartree–Fock orbitals and its dipole in small fields, in PySCF (5 atoms): 158 s on 4 vCPUs (AMD EPYC).", "ωB97X-D3(BJ) single points of a neutral and its cation, with the neutral's Hartree–Fock orbitals and G0W0 levels, in PySCF (5 atoms): 16 s on 4 vCPUs (AMD EPYC)."]}